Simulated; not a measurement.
{"formula": "Cr2Ta2O11", "space_group": "R-3m", "property": "point defect", "of": {"defect": "O vacancy", "site": ["O", "18h", 0.1645, 0.8355, 0.5957]}, "method": {"name": "HSE06 supercell at one k-point, with the atoms held where r²SCAN+rVV10 left them after a search in PBEsol, and corrected for its size", "program": "VASP 6.6.1, with our DFT code for the band gap and the permittivities, and pydefect 0.10.1 for the correction", "known_error": "Seven anion vacancies' levels were 0.5 eV from measured ones on average."}, "notes": ["Only the nearest neighbours are listed, so longer bonds may be left out.", "In such a compound of Cr and Ta, HSE06's gap may be too wide as well as too narrow, and the levels' depths err with it.", "The remaining notes are on the crystal's structure and ground state.", "The gap in r²SCAN+rVV10 is typically 20 to 30% too narrow, by our tests."], "caution": "Some of these results are doubtful; see the notes after them.", "structure": {"cell": {"a": 5.527, "c": 23.794}, "sites": [["Cr", "6c", 0, 0, 0.3815], ["Ta", "6c", 0, 0, 0.1236], ["O", "6c", 0, 0, 0.3157], ["O", "9d", 0.5, 0, 0.5], ["O", "18h", 0.1645, 0.8355, 0.5957]], "relaxed_in": "r²SCAN+rVV10", "starting_structure": "a calculated one from the Open Quantum Materials Database"}, "values": {"host_band_gap_eV": 3.17, "stable_charges": [2, 1, 0], "further_charges_may_be_stable": true, "transition_levels": [{"charges": "+2/+1", "above_valence_band_eV": 1.74, "below_conduction_band_eV": 1.43}, {"charges": "+1/0", "above_valence_band_eV": null, "below_conduction_band_eV": null}]}, "ground_state": {"method": "r²SCAN+rVV10", "program": "our DFT code", "energy_above_hull_meV_per_atom": 0, "magnetic_order": "none"}, "notes_on_the_results": {"notes": ["Charges from +2 to 0 were calculated, in a supercell of 60 atoms whose images lie 10.2 Å apart. There, at one mean-value k-point, away from Γ, VASP relaxed eight defect structures with PBEsol, and then, with r²SCAN+rVV10, the best at each charge that the defect held. A relaxation stops, often at its first step in the second functional, once it is predicted to gain under 4 meV more in the first or 8 meV in the second, and that gain is counted. One that runs out of steps may have up to 50 meV left. The size correction (after Kumagai and Oba) uses a static permittivity taken as 9 to 74 by axis. In our DFT code's perturbation theory with r²SCAN a polar vibration is too near zero in frequency to fix the permittivity, and that vibration is taken as real and very soft. Of three sites it is on the one that is lowest at a charge of +2, by 0.36 and 1.85 eV in PBEsol. Its other charges were started only there, and on another site its levels may differ.", "VASP then ran HSE06 on three of the defect's structures and on the perfect cell, with the atoms held. Those are the states that were stable in r²SCAN or might become so, and the hybrid hasn't tested any other charge. The valence-band top is the perfect cell's highest level, moved by r²SCAN's step from its k-point to the true top, and the gap of 3.2 eV is HSE06's by our DFT code. These values leave out spin–orbit coupling, which narrows the ground state's gap by 0.07 eV.", "As the Fermi level rises through the gap, the defect's charge goes from +2 to +1, then 0. (+2/+1) lies 1.74 eV above the valence-band top and 1.43 eV below the conduction-band bottom. (+1/0) isn't settled: at a charge of 0, a further electron may well be held like the one before it, but this method can't show by how much. It isn't known whether the defect can turn negative.", "Counting from the valence-band top, the study from r²SCAN+rVV10's energies, in the same gap, has (+2/+1) at 1.90 eV; (+1/0) not settled. That study's energy at a charge of +1 isn't plain r²SCAN's, whose self-interaction tends to spread a carrier. The trapped electron's energy is taken from its orbital, as calculated in the same structure without that carrier.", "At a charge of +2, one Cr atom nearby moves 1.0 Å away from the site, and then has 4 O at 1.57 to 1.78 Å. At a charge of +1, with one unpaired electron and 83% of the atoms' spin on one Cr, one Cr atom nearby moves 1.1 Å away from the site, and then has 4 O at 1.57 to 1.74 Å.", "At a charge of +1, HSE06 leaves a force of 1.7 eV/Å, net of any in the perfect cell, on an atom, so that state might gain up to some tenths of an eV by relaxing. With self-interaction taken out, the study in r²SCAN traps an electron 1.27 eV from the conduction-band bottom, at a charge of +1. Methods can differ by half an eV or more on such a carrier, even on one structure.", "Where this defect's charge is +2, an atom has left its site, or a carrier lies some way off, so the defect has no clear centre. The size correction's point charge is then put at whichever of several places, among the defect's parts, makes the correction largest. One point charge describes so extended a defect only roughly, so that energy and its levels are less sure."]}, "run_times": {"this_property": ["Our DFT code, r²SCAN single point, 2 runs (15 atoms): 7 s (49 k-points) and 8 s (196 k-points) on 4 vCPUs (AMD EPYC).", "Our DFT code, r²SCAN single point with band energies, 3 runs (15 atoms): from 8 s (49 k-points, bands at 35 k-points) to 9 s (49 k-points, bands at 4 k-points) on 4 vCPUs, summing to 25 s.", "Our DFT code, HSE06 single point with band energies (15 atoms, 49 k-points, bands at 1 k-point): 31 s on 16 vCPUs (AMD EPYC).", "Our DFT code, r²SCAN DFPT Γ-point phonons, permittivity and Born charges with their ground state (15 atoms, 108 k-points, further k-points of its own for the field's response): 26 s on 16 vCPUs (AMD EPYC).", "pydefect, finite-size charge corrections, 14 runs: 2 to 4 s each on 4 vCPUs, summing to 40 s.", "Its runs, timed or not, include those on the perfect crystal, and the semilocal search for the defect's structures."]}}